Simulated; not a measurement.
{"formula": "LiBr", "space_group": "Fm-3m", "property": "the elastic constants, and the bulk, shear and Young's moduli", "method": {"name": "small strains, starting from the crystal as relaxed in RPBE", "program": "our DFT code", "run_in": "RPBE", "as_run": ["Our DFT code strained the relaxed crystal, in RPBE."], "in_general": "The cell is strained slightly along each independent direction, its atoms are relaxed, and the elastic constants are read from the stresses, in the ground state's own method and magnetic order. The moduli are Hill's means for a dense polycrystal at 0 K. They say how a perfect crystal gives at first, and nothing of when it yields or breaks. Our DFT code, VASP or ABINIT gives the forces and stresses, and our own scripts fit the constants to them. Outside our DFT code they also relax the atoms, and they correct VASP's stress for its cutoff."}, "notes": ["Our DFT code strained the relaxed crystal, in RPBE."], "structure": {"cell": {"a": 5.625}, "sites": [["Li", "4a", 0, 0, 0], ["Br", "4b", 0.5, 0.5, 0.5]], "relaxed_in": "RPBE", "starting_structure": "a measured one from the Crystallography Open Database"}, "values": {"bulk_modulus_in_GPa": 22, "shear_modulus_in_GPa": 13, "Young's_modulus_in_GPa": 33}, "notes_on_the_results": {"notes": ["Elastic constants in GPa (atoms relaxed under strains of about 1%): C₁₁ = 32.7, C₁₂ = 16.7, C₄₄ = 18.0.", "A polycrystal, by Hill's mean: bulk modulus 22.0 GPa, shear modulus 13.0 GPa, Young's modulus 32.6 GPa, Poisson's ratio 0.25."]}, "run_times": {"this_calculation": ["Our DFT code, RPBE relaxation in a fixed cell for the elastic constants, 2 runs (2 atoms, 432 k-points, 1 step): 1 s each on 4 vCPUs (Intel Xeon)."]}}